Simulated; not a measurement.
{"formula": "KCeBr3", "space_group": "C2/m", "property": "Bader charges", "method": {"name": "r²SCAN+U (U = 1 eV on Ce), with Bader's analysis of the density", "program": "our DFT code", "known_error": "In our tests on over 100 crystals, our DFT code's and VASP's mean charges of an element differed by 0.01 e in the median, and by about 0.3 e at most, in perchlorates, where our DFT code's match a calculation with all the electrons."}, "notes": ["A Bader charge is not an oxidation state: in a salt it's usually smaller, and in an alloy it also counts how the atoms share the space.", "Our own script averages the atoms' charges, and gives any maximum of the density on a bond between two like atoms of a non-metal or metalloid to those atoms.", "The remaining notes are on the crystal's structure and ground state.", "In our tests on UO₂, CeO₂ and CeF₃, the gap in r²SCAN+U was about 1 to 3 eV too narrow (against the measured gaps in Chen and Kaltsoyannis, J. Phys. Chem. C 126, 11426, 2022; Lukens et al., Chemical Science, 2023; and Itoh et al., Journal of Luminescence, 2009).", "r²SCAN+U can choose the wrong magnetic order, or give one to a crystal that really has none."], "caution": "The crystal's structure or ground state is in some doubt; see the notes after the results.", "values": {"mean_charges_e": {"K": 0.85, "Ce": 1.48, "Br": -0.78}, "mean_basin_volumes_Å3": {"K": 21.8, "Ce": 25.0, "Br": 41.2}}, "structure": {"cell": {"a": 15.531, "b": 4.131, "c": 11.614, "beta": 107.06}, "sites": [["K", "4i", 0.0532, 0, 0.3701], ["Ce", "4i", 0.2607, 0, 0.1394], ["Br", "4i", 0.1049, 0, 0.9029], ["Br", "4i", 0.3487, 0, 0.7716], ["Br", "4i", 0.3862, 0, 0.3906]], "relaxed_in": "r²SCAN+U (U = 1 eV on Ce)", "starting_structure": "a calculated one from the Alexandria database"}, "ground_state": {"method": "r²SCAN+U", "program": "our DFT code", "energy_above_hull_meV_per_atom": 31, "magnetic_order": "ferromagnetic", "kind_of_order_is_decided_in_this_method": false}, "notes_on_the_results": {"notes": ["The basins leave out 4% of the cell, where the density is under 0.001 electrons per bohr³.", "The remaining notes are on the crystal's structure and ground state.", "The lowest calculated mixture of competing phases rests on the fitted energy of Ce, with which that metal's compounds are usually off by 0.1 eV for each of its atoms, and seldom by over 0.3. Alloys and other metal-rich compounds of Ce are left out in r²SCAN+U, and one of them might lower the mixture.", "The magnetic order is undecided, since the lowest states are too close to rank with confidence.", "The gap depends on the order: in r²SCAN+U and on the same k-points, another state, with opposed spins and no net moment, has a gap that is 0.09 eV wider."]}, "run_times": {"this_property": ["Our DFT code, r²SCAN+U single point with Bader charges (10 atoms, 120 k-points, spin-polarised): 71 s on 16 vCPUs (Intel Xeon)."]}}